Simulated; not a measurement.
{"formula": "TiTa3Ir4", "space_group": "P4/mmm", "property": "Mössbauer parameters", "of": {"nucleus": "193Ir"}, "method": {"name": "r²SCAN", "program": "dft", "known_error": "These runs use's own PAW data, which differ from the ground state's."}, "notes": ["Spin–orbit coupling is left out, which can move the gradients at and beside Ta and Ir. In our tests it moved some heavy elements' by next to nothing, and Bi's in Bi₂Se₃ by over half."], "caution": "Some of these results are doubtful; see the notes after them.", "structure": {"cell": {"a": 2.886, "c": 14.957}, "sites": [["Ti", "1a", 0, 0, 0], ["Ta", "1b", 0, 0, 0.5], ["Ta", "2g", 0, 0, 0.244], ["Ir", "2h", 0.5, 0.5, 0.1129], ["Ir", "2h", 0.5, 0.5, 0.3727]], "relaxed_in": "r²SCAN", "starting_structure": "a calculated one from the Alexandria database"}, "values": {"sites": {"Ir1": {"isomer_shift_mm_per_s": 1.15, "quadrupole_splitting_mm_per_s": 0.62, "Vzz_1e21_V_per_m2": 4.0, "asymmetry": 0, "Vzz_axis": "along c"}, "Ir2": {"isomer_shift_mm_per_s": 0.88, "quadrupole_splitting_mm_per_s": null}}, "mean_isomer_shift_mm_per_s": 1.01}, "ground_state": {"method": "r²SCAN", "program": "dft", "energy_above_hull_meV_per_atom": 10, "magnetic_order": "none"}, "notes_on_the_results": {"notes": ["The parameters are for atoms at rest. Velocities are for the γ ray of 73 keV. The splitting has the sign of eQVzz, for the ground level's tabulated quadrupole moment Q of +751 mb (Stone, IAEA, INDC(NDS)-0833, 2021). A site's number counts its element's sites in the structure's order.", "At Ir1, a coarser mesh of k-points changes the quadrupole splitting by 0.03 mm/s.", "At Ir2 the quadrupole splitting comes out as 0.33 mm/s in size. That isn't given as a value, since a coarser mesh of k-points changes it by 0.10 mm/s.", "By Löwdin's projections in the DFT code, Ir1's d orbitals hold 7.95 electrons, and dxy + dx²−y² − (dxz + dyz)/2 − dz² is −0.04, with z along the axis of Vzz. These counts move charge from anions to cations, so they compare only between sites with like neighbours, and to about 0.03 electron. A positive imbalance makes Vzz more positive, but uneven p orbitals, which aren't counted, often outweigh it.", "The isomer shift is against Ir metal, from the density at the nucleus by a straight line that is fitted to the measured shifts of 7 sites. So few sites make the known error itself unsure, and five of them are complex ions, which we calculated in salts of our own choice."]}, "run_times": {"this_property": ["r²SCAN single point with electric field gradients (8 atoms, 3,136 k-points): 1.8 min on 4 vCPUs (Intel Xeon).", "r²SCAN single point with electric field gradients on a coarser k-mesh as a check (8 atoms, 1,452 k-points): 1.8 min on 4 vCPUs (Intel Xeon).", "r²SCAN single point (8 atoms, 864 k-points): 22 s on 4 vCPUs (AMD EPYC).", "Together these used 16 vCPU-minutes."]}}